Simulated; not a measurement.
{"formula": "HoPtAs", "space_group": "P6_3/mmc", "property": "plasma frequency and Fermi velocity", "method": {"name": "r²SCAN", "program": "Our DFT code and BoltzTraP2 26.3.1", "known_error": "In our tests on 28 metals, its plasma frequencies missed the measured ones by 13% in the median and were mostly too high, most of all in the magnets Fe and FeSn, at 1.7 and 2.6 times the measured."}, "notes": ["BoltzTraP2 interpolated the bands from 480 irreducible k-points. The sums over the Fermi surface are at 300 K, without spin–orbit coupling. The plasma frequency is Drude's, unscreened. All electrons are taken to have one mean free path λ, which isn't calculated. Correlations that make electrons heavier are left out.", "The remaining notes are on the crystal's structure and ground state.", "Ho is calculated as trivalent, with its 4f electrons held in the core, so their moment and levels are left out. Its PAW file is pslibrary's, regenerated with an added f projector that was set by agreement with VASP.", "The ground state's values with spin–orbit coupling are our DFT code's without it, plus the changes that VASP finds in r²SCAN, since our DFT code can't add it with our PAW files that hold 4f electrons in the core."], "caution": "The crystal's structure or ground state is in some doubt; see the notes after the results.", "values": {"plasma_frequency_eV": 3.09, "rms_fermi_velocity_1e5_m_per_s": 5.82, "resistivity_times_mean_free_path_1e-16_ohm_m2": 31.6, "lowest_plasma_frequency_eV": 2.7, "highest_plasma_frequency_eV": 3.74, "resistivity_times_mean_free_path_along_best_axis_1e-16_ohm_m2": 19.5, "resistivity_times_mean_free_path_along_worst_axis_1e-16_ohm_m2": 45.9}, "structure": {"cell": {"a": 4.257, "c": 15.139}, "sites": [["Ho", "2a", 0, 0, 0], ["Ho", "2b", 0, 0, 0.25], ["Pt", "4f", "1/3", "2/3", 0.1362], ["As", "4f", "1/3", "2/3", 0.6159]], "relaxed_in": "r²SCAN", "starting_structure": "a calculated one from the Materials Project"}, "ground_state": {"method": "r²SCAN", "program": "our DFT code", "energy_above_hull_meV_per_atom": 0, "magnetic_order_without_4f_moments": "none"}, "notes_on_the_results": {"notes": ["The plasma frequency is 2.70 eV in the ab plane and 3.74 along c, with a root mean square of 3.09. On their own k-mesh, these sums have 0.21 states per eV and atom at the Fermi level.", "The resistivity times λ is 45.9 × 10⁻¹⁶ Ω m² in the ab plane and 19.5 along c, with a harmonic mean of 31.6.", "The remaining notes are on the crystal's structure and ground state.", "Learned potentials relaxed some other structures of this formula and put them higher, and DFT didn't calculate them, so one may still be lower."]}, "run_times": {"this_property": ["Our DFT code, r²SCAN single point with band energies (12 atoms, 243 k-points, bands at 32 k-points): 14 s on 4 vCPUs (AMD EPYC).", "Our DFT code, r²SCAN single point with band energies, 6 runs (12 atoms, 243 k-points): from 13 s (bands at 90 k-points) to 33 s (bands at 320 k-points) on 16 vCPUs (AMD EPYC), summing to 2.1 min.", "BoltzTraP2, band interpolation and Boltzmann transport, 4 runs (12 atoms, 10 bands): from 7 s (32 irreducible k-points) to 9 s (208 irreducible k-points) on 4 vCPUs (AMD EPYC), summing to 32 s.", "Together these used 36 vCPU-minutes."]}}